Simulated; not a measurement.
{"formula": "YSbO4", "space_group": "C2/c", "property": "effective masses", "method": {"name": "r²SCAN without spin–orbit coupling or phonons, as the bare bands' conductivity masses, averaged over each edge's carriers at 300 K", "program": "The DFT code and BoltzTraP2 26.3.1", "known_error": "We have no test on bands as narrow as its holes', whose masses depend strongly on the functional, and whose real carriers often hop as small polarons, while in our tests the electrons' masses of 12 semiconductors were 8% off HSE06's."}, "notes": ["A carrier's mass is the harmonic mean over directions.", "The distance to the next band is the least at one k-point, among the states within 0.1 eV of the edge.", "Coordinates of k are in the reciprocal axes of the conventional cell.", "The remaining notes are on the crystal's structure and ground state.", "The gap in r²SCAN is typically 20 to 30% too narrow, by our tests."], "caution": "The crystal's structure or ground state is in some doubt; see the notes after the results.", "values": {"electron_mass_mₑ": 0.43, "electron_masses_by_direction_mₑ": {"at 2° from c": 0.36, "along b": 0.46, "at 2° from the normal to the bc plane": 0.5}, "electron_density_of_states_mass_mₑ": 0.43, "effective_density_of_conduction_states_at_300_K_per_cm3": 7e+18, "conduction_bottom_at": "Γ", "distance_to_the_next_conduction_band_eV": 1.26, "hole_mass_mₑ": 3.7, "hole_masses_by_direction_mₑ": {"at 9° from c": 2.5, "along b": 4.0, "at 9° from the normal to the bc plane": 6.4}, "hole_density_of_states_mass_mₑ": 4.4, "effective_density_of_valence_states_at_300_K_per_cm3": 2.3e+20, "valence_top_at": "zone-boundary point k = (0, 1, 0)", "distance_to_the_next_valence_band_eV": 0.09}, "structure": {"cell": {"a": 6.941, "b": 10.93, "c": 5.039, "beta": 128.88}, "sites": [["Y", "4e", 0, 0.1414, 0.25], ["Sb", "4e", 0, 0.593, 0.25], ["O", "8f", 0.1591, 0.2901, 0.6628], ["O", "8f", 0.2316, 0.4682, 0.2291]], "relaxed_in": "r²SCAN", "starting_structure": "a calculated one from the Open Quantum Materials Database"}, "ground_state": {"method": "r²SCAN", "program": "dft", "energy_above_hull_meV_per_atom": 41, "magnetic_order": "none"}, "notes_on_the_results": {"notes": ["The remaining notes are on the crystal's structure and ground state.", "The crystal lies 41 meV per atom above another structure of this formula, one from the Materials Project in space group P-1."]}, "run_times": {"this_property": ["r²SCAN single point with band energies, 5 runs (12 atoms, 75 k-points): from 6 s (bands at 109 k-points) to 13 s (bands at 320 k-points) on 16 vCPUs (AMD EPYC), summing to 51 s.", "BoltzTraP2, band interpolation and Boltzmann transport (12 atoms, 5 bands, 582 irreducible k-points): 8 s on 4 vCPUs (Intel Xeon).", "Together these used 14 vCPU-minutes."]}}